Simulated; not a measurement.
{"formula": "Sr2PdCu2", "space_group": "C2/m", "property": "optical response and colour of a metal", "method": {"name": "r²SCAN", "program": "dft", "known_error": "In our tests on 21 metals, its reflectance near 633 nm missed the measured one by 4 percentage points in the median, but by 19 to 28 in copper, TiN and AuAl₂, and in an earlier test by 38 in VN."}, "notes": ["The spectrum is that of independent particles, without local fields or spin–orbit coupling. The free electrons' damping isn't calculated, but taken as 0.1 eV. The transitions between bands are smeared by 0.1 eV, and their lifetimes, which would smooth peaks and dips, are left out.", "A reflectance is a flat surface's at normal incidence, and the colour is that of its mirror reflection in daylight. They and ε are means over polarisations. The film is free-standing and has that mean ε, and the sunlight is AM1.5G. The sphere is far smaller than the wavelength, and a value for a range is a mean over photon energy.", "r²SCAN puts the filled d bands of Cu too high, so any transitions from them begin too low, in a true metal by some tenths of an eV.", "The lowest plasmon is taken as the first energy at which ε₁ rises through zero with an ε₂ under 2, or under 5 if that zero is sharp. The strongest peak of energy loss can lie far higher."], "structure": {"cell": {"a": 11.192, "b": 4.349, "c": 11.32, "beta": 115.93}, "sites": [["Sr", "4i", 0.095, 0, 0.3891], ["Sr", "4i", 0.3, 0, 0.8629], ["Pd", "4i", 0.4289, 0, 0.1832], ["Cu", "4i", 0.0368, 0, 0.9157], ["Cu", "4i", 0.398, 0, 0.393]], "relaxed_in": "r²SCAN", "starting_structure": "a calculated one from the Alexandria database"}, "values": {"unscreened_plasma_energy_of_free_electrons_eV": 3.4, "least_unscreened_plasma_energy_over_polarisations_eV": 2.96, "polarisation_of_plasmon_and_onset": "in the direction in which the crystal conducts best", "lowest_plasmon_eV": 6.9, "interband_onset_eV": null, "reflectance_percent": {"450 nm": 45, "550 nm": 48, "633 nm": 50, "650 nm": 50}, "permittivity_at_633_nm": {"ε1": -2.2, "ε2": 11}, "interband_ε2": {"0.5 eV": 50, "0.75 eV": 31, "1 eV": 23, "1.25 eV": 17, "1.5 eV": 13, "2 eV": 11, "3 eV": 7.8, "5 eV": 3.3}, "plasmonic_quality_−ε1/ε2_at_633_nm": 0.19, "colour_CIELAB": {"L*": 75, "a*": 2, "b*": 3, "C*": 4}, "sunlight_absorbed_by_an_opaque_piece_percent": 45, "daylight_through_a_10_nm_film_percent": 40, "width_of_hyperbolic_range_eV": 0.0, "absorption_of_a_small_sphere_in_water_um2_per_um3": {"400 to 700 nm": 27, "700 to 1350 nm": 8.5}, "mean_interband_ε2_from_800_to_2500_nm": 25}, "ground_state": {"method": "r²SCAN", "program": "dft", "energy_above_hull_meV_per_atom": 50, "magnetic_order": "none"}, "notes_on_the_results": {"notes": ["The free electrons' plasma energy is 3.40 eV (4.0 at 11° from c, 3.2 along b and 3.0 at 14° from a). The plasmon is given for light polarised in the direction in which the crystal conducts best. With the transitions between bands, the lowest plasmon lies at 6.90 eV, where that polarisation's ε₁ rises through zero and ε₂, with the free electrons' part, is 1.3.", "For light polarised in the direction in which the crystal conducts best, the ε₂ of the transitions between bands is already over 1 at 0.3 eV, the lowest energy that is looked at, so no onset is given. A clear window, in which it stays under 1 just above the plasmon, is looked for only where the plasmon lies under 5 eV.", "At 633 nm, by axis, ε is −4.7 + 12i along c, −3.9 + 11i along b and 2.1 + 11i perpendicular to the bc plane. Depending on the polarisation, the reflectance runs from 41 to 55%, a contrast of 14 points.", "The absorption of a small sphere of it in water has no strong, clear peak between 0.5 and 5 eV, but rises to 134 μm² per μm³ by 5 eV. The sphere's plasmon needs ε₁ near −3.5 and a small ε₂.", "From 1.10 eV to 2.72 eV, ε₁ is negative for one polarisation and positive for another, and that is the widest of several such stretches. But to count as hyperbolic it has to be larger in size than ε₂ in both, and no such range is 0.05 eV wide. Within that stretch it comes nearest at 1.80 eV, where ε is −6.2 + 12i at 10° from c and 2.4 + 11i at 36° from a."]}, "run_times": {"this_property": ["r²SCAN single point with independent-particle optics (10 atoms, 288 k-points, 144-point k-mesh for the optics, 177 bands, k·p interpolation between the k-points): 56 s on 16 vCPUs (AMD EPYC)."]}}